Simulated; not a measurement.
{"formula": "MgHfCo2", "space_group": "P4/mmm", "property": "optical response and colour of a metal", "method": {"name": "r²SCAN", "program": "dft", "known_error": "In our tests on 21 metals, its reflectance near 633 nm missed the measured one by 4 percentage points in the median, but by 19 to 28 in copper, TiN and AuAl₂, and in an earlier test by 38 in VN."}, "notes": ["The spectrum is that of independent particles, without local fields or spin–orbit coupling. The free electrons' damping isn't calculated, but taken as 0.1 eV. The transitions between bands are smeared by 0.1 eV, and their lifetimes, which would smooth peaks and dips, are left out.", "A reflectance is a flat surface's at normal incidence, and the colour is that of its mirror reflection in daylight. They and ε are means over polarisations. The film is free-standing and has that mean ε, and the sunlight is AM1.5G. The sphere is far smaller than the wavelength, and a value for a range is a mean over photon energy.", "These are the figures of the magnetic order that is given, and can change much with that order. The plasma energy and colour can be far off if the moments are false. Its magnetic order, with its orbitals, has less symmetry than the structure, and so adds to any difference between polarisations. Domains, or warmth, would average that part out.", "The lowest plasmon is taken as the first energy at which ε₁ rises through zero with an ε₂ under 2, or under 5 if that zero is sharp. The strongest peak of energy loss can lie far higher. Over 8 eV ε₁ often grazes zero, so the plasmon can be many eV wide, and another zero could have counted. Its energy hasn't been tested against measurement.", "The remaining notes are on the crystal's structure and ground state.", "r²SCAN puts the magnetic metals Cr, Fe and Co too low in energy beside many of their compounds, so one that has been made can seem unstable, most of all where that element is among its competing phases.", "r²SCAN can give a metal moments that are too large, or that the real one lacks, and can choose the wrong order."], "caution": "The crystal's structure or ground state is in some doubt; see the notes after the results.", "values": {"unscreened_plasma_energy_of_free_electrons_eV": 2.79, "polarisation_of_plasmon_and_onset": "across c", "lowest_plasmon_eV": 14.6, "interband_onset_eV": null, "reflectance_percent": {"450 nm": 49, "550 nm": 51, "633 nm": 53, "650 nm": 53}, "permittivity_at_633_nm": {"ε1": 2.3, "ε2": 21}, "interband_ε2": {"0.5 eV": 46, "0.75 eV": 41, "1 eV": 38, "1.25 eV": 32, "1.5 eV": 27, "2 eV": 21, "3 eV": 15, "5 eV": 9.5}, "colour_CIELAB": {"L*": 77, "a*": -1, "b*": 2, "C*": 2}, "sunlight_absorbed_by_an_opaque_piece_percent": 44, "daylight_through_a_10_nm_film_percent": 22, "width_of_hyperbolic_range_eV": null, "absorption_of_a_small_sphere_in_water_um2_per_um3": {"400 to 700 nm": 14, "700 to 1350 nm": 4.8}, "mean_interband_ε2_from_800_to_2500_nm": 36}, "structure": {"cell": {"a": 4.324, "c": 3.127}, "sites": [["Mg", "1a", 0, 0, 0], ["Hf", "1c", 0.5, 0.5, 0], ["Co", "2e", 0, 0.5, 0.5]], "relaxed_in": "r²SCAN", "starting_structure": "a calculated one from the Alexandria database"}, "ground_state": {"method": "r²SCAN", "program": "dft", "energy_above_hull_meV_per_atom": 118, "magnetic_order": "antiferromagnetic"}, "notes_on_the_results": {"notes": ["The free electrons' plasma energy is 2.79 eV (3.1 across c and 1.9 along c). The plasmon is given for light polarised across c, where the crystal conducts best. That polarisation's ε₁ first rises through zero at 0.42 eV, but with an ε₂ of 52 that is too damped to count as a plasmon. The lowest zero that is sharp, or has little loss, is the plasmon at 14.60 eV.", "Up to 8 eV, the mean ε₂ of the transitions between bands has a local peak of 46 at 0.6 eV. For light polarised across c, the ε₂ of the transitions between bands is already over 1 at 0.3 eV, the lowest energy that is looked at, so no onset is given. A clear window, in which it stays under 1 just above the plasmon, is looked for only where the plasmon lies under 5 eV.", "At 633 nm, by axis, ε is 0.92 + 21i across c and 5.2 + 23i along c. Depending on the polarisation, the reflectance runs from 48 to 58%, a contrast of 10 points.", "The absorption of a small sphere of it in water has no strong, clear peak between 0.5 and 5 eV, but rises to 55 μm² per μm³ by 5 eV. The sphere's plasmon needs ε₁ near −3.5 and a small ε₂.", "From 0.3 eV, the lowest energy that is looked at, to 1.53 eV, ε₁ is negative for one polarisation and positive for another, and that is the widest of several such stretches. But to count as hyperbolic it has to be larger in size than ε₂ in both, and no such range is 0.05 eV wide. Within that stretch it comes nearest at 0.36 eV, where ε is −13 + 54i across c and 34 + 49i along c.", "The order of its spins splits polarisations that the structure makes alike, so its contrast between polarisations and any hyperbolic range may owe something to that order, and aren't given as values.", "The remaining notes are on the crystal's structure and ground state.", "Another structure of this formula, one built by analogy with a form of MgHfRh₂, in space group Fm-3m, lies 40 meV per atom below the crystal.", "In its magnetic order, a distortion strains the crystal by up to 1.1%, which is averaged out in the structure that is given."]}, "run_times": {"this_property": ["r²SCAN single point with independent-particle optics (8 atoms, 784 k-points, 392-point k-mesh for the optics, 138 bands, k·p interpolation between the k-points, spin-polarised): 2.1 min on 16 vCPUs (Intel Xeon)."]}}